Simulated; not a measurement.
{"formula": "Sr3PtGe3", "space_group": "C2/m", "property": "orbital make-up of the electronic states", "method": {"name": "r²SCAN, with Löwdin's projections of the states", "program": "our DFT code", "known_error": "In our tests on 61 crystals, our DFT code and VASP agreed within 0.05 eV on a centre and 1 point on a share nine times in ten, but another choice of orbitals often changes a share by 10 to 60% of itself, and typically moves a centre by 0.1 eV, or by 0.3 for an early metal's d and 0.7 for a metal's p."}, "notes": ["Our DFT code projects the states on free atoms' orbitals, made orthogonal by Löwdin's method, and our own script averages over energy, so counts and shares are approximate.", "A shell's centre is the mean energy of the middle 80% of its filled states, over all its element's atoms, and its marks are the means around their 10% and 90% points. Its count includes its share of the bonds, so a formally empty shell has one too.", "Energies are from the Fermi level, and states are counted down to −12 eV, or −17 for Ge 4s and Ge 4p. A shell may have gaps between its marks, so its centre is a mean and needn't be a level. Weight in a distant band can pull a mark far out, and the centre too.", "Densities of states are of both spins, and are converged to about 5%, except beside narrow peaks and in dips. Those at the Fermi level are averaged over about 0.1 eV, so beside a steep edge they take in its tail.", "The rest of the states lies in shells that aren't named, such as most elements' outer s, or in no orbital, as between the atoms. Most metals' empty p shells aren't projected on, so their neighbours' counts and shares take in part of that weight.", "The empty d shell of Sr is projected on for the shares, and not for the counts.", "The d shell of Sr is wide enough to take in part of the neighbours' states, so its weight at the Fermi level can be too high.", "These states are calculated without spin–orbit coupling, which would split Pt 5d."], "structure": {"cell": {"a": 11.485, "b": 4.572, "c": 14.802, "beta": 110.27}, "sites": [["Sr", "4i", 0.027, 0, 0.3844], ["Sr", "4i", 0.1023, 0, 0.921], ["Sr", "4i", 0.2417, 0, 0.2308], ["Pt", "4i", 0.2563, 0, 0.6078], ["Ge", "4i", 0.3336, 0, 0.4588], ["Ge", "4i", 0.3988, 0, 0.9238], ["Ge", "4i", 0.4561, 0, 0.766]], "relaxed_in": "r²SCAN", "starting_structure": "a calculated one from the Alexandria database"}, "values": {"filled_shells": {"Pt 5d": {"electrons_per_atom": 9.1, "centre_eV": -3.34, "lower_mark_eV": -4.6, "upper_mark_eV": -1.8}, "Ge 4s": {"electrons_per_atom": 1.6, "centre_eV": -8.28, "lower_mark_eV": -9.9, "upper_mark_eV": -4.1}, "Ge 4p": {"electrons_per_atom": 3.4, "centre_eV": -2.17, "lower_mark_eV": -5.0, "upper_mark_eV": -0.5}}, "states_at_the_fermi_level_per_eV_per_atom": 0.35, "mean_states_per_eV_per_atom_in_ranges_from_the_fermi_level": {"−1.5 to 0 eV": 0.57, "−0.3 to 0 eV": 0.44, "0 to 0.3 eV": 0.4, "0 to 1.5 eV": 0.42}, "shares_at_the_fermi_level_percent": {"Ge 4p": 43, "Sr 4d": 34, "Pt 5d": 12, "Ge 4s": 3, "the rest": 7}, "states_at_the_fermi_level_per_eV_per_atom_of_its_element": {"Sr 4d": 0.28, "Pt 5d": 0.3, "Ge 4s": 0.024, "Ge 4p": 0.35}}, "ground_state": {"method": "r²SCAN", "program": "our DFT code", "energy_above_hull_meV_per_atom": 57, "magnetic_order": "none"}, "notes_on_the_results": {"notes": ["Within 1.5 eV of the Fermi level the density of states, per eV and atom and averaged over about 0.1 eV, is highest (0.82) at −0.95 eV. It stays above half of that from −1.73 to −0.58 eV, which reaches beyond those 1.5 eV. Within 1.5 eV of the Fermi level it is lowest (0.27) at +0.60 eV."]}, "run_times": {"this_property": ["Our DFT code, r²SCAN single point with density of states, 2 runs (14 atoms, 9×9×9 k-mesh, 16×16×16 k-mesh for the density of states): 4.1 to 5.3 min each on 16 vCPUs.", "Of these, the runs added for the analysis of the shells (methods run: r²SCAN) used 85 vCPU-minutes.", "Of these, the runs added for the analysis of the Fermi level (methods run: r²SCAN) used 66 vCPU-minutes.", "A calculation may also rest on runs that weren't added for it."]}}